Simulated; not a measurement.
{"formula": "PuBr3·6H2O", "space_group": "P2/c", "property": "effective masses", "method": {"name": "r²SCAN+rVV10 without spin–orbit coupling or phonons, as the bare bands' conductivity masses, averaged over each edge's carriers at 300 K", "program": "The DFT code and BoltzTraP2 26.3.1", "known_error": "We have no test on magnets or on crystals of molecules or on bands as narrow as its electrons' and holes', whose masses depend strongly on the functional, and whose real carriers often hop as small polarons."}, "notes": ["A carrier's mass is the harmonic mean over directions.", "The distance to the next band is the least at one k-point, among the states within 0.1 eV of the edge.", "A density-of-states mass is that of one band with both spins which would hold as many carriers.", "The moments are held in their order, which a real crystal may have lost at 300 K. Another order, even of nearly the same energy, can halve or double a heavy mass.", "Values are capped at 50 mₑ. A heavier mass is only rough, and the interpolation's noise can make it far too light.", "In reality an actinide's 5f bands are much changed by spin–orbit coupling and by correlation, which are left out, so the figures for any edge that is made of them are only a rough guide.", "Coordinates of k are in the reciprocal axes of the conventional cell.", "The remaining notes are on the crystal's structure and ground state.", "A partly filled 5f shell has several states in r²SCAN, and a calculation can end in one that is up to 0.1 eV per atom above the lowest, with another gap and another ranking of the magnetic orders.", "r²SCAN puts the filled 5f levels of plutonium too high and the empty ones too low, so the real gap may be much wider than r²SCAN's, as it was by 1.5 to 2 eV in our tests of three dioxides.", "With spin–orbit coupling a gap in r²SCAN+rVV10 is usually too narrow, so it needn't be nearer the real one than the gap without.", "r²SCAN+rVV10 can choose the wrong magnetic order, or give one to a crystal that really has none."], "caution": "Some of these results are doubtful; see the notes after them.", "structure": {"cell": {"a": 8.138, "b": 6.692, "c": 12.533, "beta": 127.39}, "sites": [["Pu", "2e", 0, 0.1772, 0.25], ["O", "4g", 0.0559, 0.4318, 0.1372], ["O", "4g", 0.2676, 0.0661, 0.2271], ["O", "4g", 0.3321, 0.3175, 0.4363], ["H", "4g", 0.0279, 0.4455, 0.8947], ["H", "4g", 0.1949, 0.4757, 0.1716], ["H", "4g", 0.2502, 0.0957, 0.1441], ["H", "4g", 0.3304, 0.0661, 0.7536], ["H", "4g", 0.3707, 0.3436, 0.5256], ["H", "4g", 0.459, 0.2675, 0.4531], ["Br", "2f", 0.5, 0.6334, 0.25], ["Br", "4g", 0.2087, 0.161, 0.9507]], "relaxed_in": "r²SCAN+rVV10", "starting_structure": "a measured one from the Crystallography Open Database"}, "values": {"electron_mass_mₑ": "over 50", "electron_masses_by_direction_mₑ": {"at 3° from [10−1]": "over 50", "along b": "over 50", "at 23° from the normal to the bc plane": "over 50"}, "electron_density_of_states_mass_mₑ": 17, "effective_density_of_conduction_states_at_300_K_per_cm3": 1.7e+21, "conduction_bottom_at": "Γ", "distance_to_the_next_conduction_band_of_its_spin_eV": 0.0, "distance_to_the_conduction_bottom_of_the_other_spin_eV": 1.64, "hole_mass_mₑ": "over 50", "hole_masses_by_direction_mₑ": {"along c": "over 50", "along b": "over 50", "normal to the bc plane": "over 50"}, "hole_density_of_states_mass_mₑ": 21, "effective_density_of_valence_states_at_300_K_per_cm3": 2.4e+21, "valence_top_at": "zone-boundary point k = (0.5, 0, 0)", "distance_to_the_next_valence_band_of_its_spin_eV": 0.0, "distance_to_the_valence_top_of_the_other_spin_eV": 2.29}, "ground_state": {"method": "r²SCAN+rVV10", "program": "dft", "energy_above_hull_meV_per_atom": 0, "magnetic_order": "ferromagnetic", "kind_of_order_is_decided_in_this_method": false}, "notes_on_the_results": {"notes": ["Electrons, whose edge lies at Γ: 150 mₑ at 3° from [10−1], 320 along b and 470 at 23° from the normal to the bc plane, with a harmonic mean of 250. Their density-of-states mass, that of one band with both spins which would hold as many carriers as all their valleys do, is 16.7 mₑ. At the edge's own wavevector, the next band of its spin lies 0.02 eV higher. Among the states within 0.1 eV of the edge, that vertical distance falls to zero. The other spin's edge lies about 1.64 eV higher.", "The valence band comes within 0.02 eV of its top at Γ too.", "Holes, whose edge lies at the zone-boundary point k = (0.5, 0, 0): 120 mₑ along c, 1100 along b and 2200 normal to the bc plane, with a harmonic mean of 310. Their band comes within 0.02 eV of that edge at Γ, where the gap counts as direct. Their density-of-states mass, that of one band with both spins which would hold as many carriers as all their valleys do, is 20.8 mₑ. At the edge's own wavevector, the next band of its spin lies 0.03 eV lower. Among the states within 0.1 eV of the edge, that vertical distance falls to zero. The other spin's edge lies about 2.29 eV lower.", "The gap of these bands, 0.95 eV, is well under HSE06's, 3.57, so their edges may be other states than the real ones, or have other shapes.", "A check of the slopes at some points suggests that the interpolation makes the holes about 12% too heavy.", "The remaining notes are on the crystal's structure and ground state.", "The ground state's moments on plutonium are the spins alone, without the orbital moments that spin–orbit coupling brings. The real moments on plutonium, and their order, may be quite different, or they may vanish.", "The magnetic order is undecided, since the lowest states are too close to rank with confidence."]}, "run_times": {"this_property": ["r²SCAN+rVV10 single point with band energies, 5 runs (44 atoms, 72 k-points, spin-polarised): from 62 s (bands at 32 k-points) to 5.1 min (bands at 320 k-points) on 16 vCPUs, summing to 12 min.", "BoltzTraP2, band interpolation and Boltzmann transport (44 atoms, 8 bands, 32 irreducible k-points): 3 s on 4 vCPUs (AMD EPYC).", "Together these used 3.2 vCPU-hours."]}}